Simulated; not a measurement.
{"formula": "Bi2(SO4)3", "space_group": "P2_1/c", "property": "elastic stiffness", "method": {"name": "r²SCAN, from the stresses under small strains with the atoms relaxed, at 0 K", "program": "dft", "known_error": "In our tests of r²SCAN on semiconductors and insulators without moments, the bulk modulus was typically 6% from the measured one (167 crystals), and the shear modulus 4%, mostly too high (57)."}, "notes": ["The values leave out spin–orbit coupling.", "The remaining notes are on the crystal's structure and ground state.", "With spin–orbit coupling a gap in r²SCAN is usually too narrow, so it needn't be nearer the real one than the gap without."], "caution": "Some of these results are doubtful; see the notes after them.", "values": {"bulk_modulus_GPa": null, "shear_modulus_GPa": null, "young_modulus_GPa": null, "poisson_ratio": null, "elastically_stable": null, "elastic_constants_GPa": null, "density_g_per_cm3": 4.58}, "measured": ["Measured on Bi2(SO4)3 (phase not stated): density 5.08 g/cm³."], "structure": {"cell": {"a": 8.811, "b": 9.437, "c": 14.479, "beta": 121.81}, "sites": [["Bi", "4e", 0.1481, 0.0274, 0.3824], ["Bi", "4e", 0.3449, 0.0406, 0.117], ["S", "4e", 0.0237, 0.6352, 0.6304], ["S", "4e", 0.2542, 0.1059, 0.6612], ["S", "4e", 0.4472, 0.7596, 0.9916], ["O", "4e", 0.0404, 0.7278, 0.1845], ["O", "4e", 0.127, 0.5251, 0.7158], ["O", "4e", 0.123, 0.0778, 0.6939], ["O", "4e", 0.0984, 0.6406, 0.5606], ["O", "4e", 0.1681, 0.0949, 0.9336], ["O", "4e", 0.161, 0.0997, 0.5411], ["O", "4e", 0.2633, 0.7052, 0.9425], ["O", "4e", 0.3282, 0.2517, 0.2004], ["O", "4e", 0.3971, -0.0018, 0.7087], ["O", "4e", 0.4249, 0.146, 0.4452], ["O", "4e", 0.4721, 0.6919, 0.4026], ["O", "4e", 0.4769, 0.6201, 0.5647]], "relaxed_in": "r²SCAN", "starting_structure": "a calculated one from the Alexandria database"}, "ground_state": {"method": "r²SCAN", "program": "dft", "energy_above_hull_meV_per_atom": 20, "magnetic_order": "none"}, "notes_on_the_results": {"notes": ["A strain of about 1% moves atoms by up to 0.16 Å, too far for the stresses to be taken as linear in it, so there are no reliable elastic constants. The crystal is very soft along that motion, or unstable. Atoms of the site O10, counting that element's sites in the structure's order, move furthest, one of them roughly along c, under the strain ε₂ = +1%, ε₄ = −1.5% (x along a and y in the plane of a and b).", "A linear fit to the stresses all the same gives, in GPa, C₁₁ = 34.8, C₁₂ = 31.8, C₁₃ = 8.6, C₂₂ = 41.8, C₂₃ = 3.7, C₃₃ = 43.9, C₄₄ = 6.5, C₅₅ = 9.6, C₆₆ = 27.9, C₁₅ = 0.2, C₂₅ = −2.9, C₃₅ = 0.8, C₄₆ = −1.6 (atoms relaxed under strains of about 1%, x along a and y in the plane of a and b). Hill's mean of those gives a bulk modulus of 22.8 GPa and a shear modulus of 10.4 GPa. These numbers may be far off, and don't count as results.", "The remaining notes are on the crystal's structure and ground state.", "The crystal's relaxation moved far from the starting structure.", "The crystal lies 20 meV per atom above another structure of this formula, one from the Materials Project in space group C2/c.", "The ground state's band edges weren't searched for again with spin–orbit coupling, so its gap with that may be too wide.", "Without spin–orbit coupling, a wide gap in r²SCAN of an oxide of Bi is typically within about 10% of the measured edge of absorption."]}, "run_times": {"this_property": ["r²SCAN relaxation in a fixed cell for the elastic constants, 8 runs (68 atoms, 24 k-points): from 96 s (7 steps) to 6.0 min (9 steps) on 16 vCPUs (Intel Xeon), summing to 26 min."]}}